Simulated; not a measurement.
{"formula": "BaAuSb", "space_group": "P-6m2", "property": "orbital make-up of the electronic states", "method": {"name": "r²SCAN+rVV10, with Löwdin's projections of the states", "program": "our DFT code", "known_error": "In our tests on 61 crystals, our DFT code and VASP agreed within 0.05 eV on a centre and 1 point on a share nine times in ten, but another choice of orbitals often changes a share by 10 to 60% of itself, and typically moves a centre by 0.1 eV, or by 0.3 for an early metal's d and 0.7 for a metal's p."}, "notes": ["Our DFT code projects the states on free atoms' orbitals, made orthogonal by Löwdin's method, and our own script averages over energy, so counts and shares are approximate.", "A shell's centre is the mean energy of the middle 80% of its filled states, over all its element's atoms, and its marks are the means around their 10% and 90% points. Its count includes its share of the bonds, so a formally empty shell has one too.", "Energies are from the Fermi level, and states are counted down to −12 eV, or −17 for Ba 5p, Sb 5s and Sb 5p. A shell may have gaps between its marks, so its centre is a mean and needn't be a level. Weight in a distant band can pull a mark far out, and the centre too.", "Densities of states are of both spins, and are converged to about 5%, except beside narrow peaks and in dips. Those at the Fermi level are averaged over about 0.1 eV, so beside a steep edge they take in its tail.", "The rest of the states lies in shells that aren't named, such as most elements' outer s, or in no orbital, as between the atoms. Most metals' empty p shells aren't projected on, so their neighbours' counts and shares take in part of that weight.", "The empty d shell of Ba is projected on for the shares, and not for the counts.", "The d shell of Ba is wide enough to take in part of the neighbours' states, so its weight at the Fermi level can be too high.", "These states are calculated without spin–orbit coupling, which would split Au 5d, Ba 5p and Sb 5p."], "structure": {"cell": {"a": 4.741, "c": 4.744}, "sites": [["Ba", "1a", 0, 0, 0], ["Au", "1d", "1/3", "2/3", 0.5], ["Sb", "1f", "2/3", "1/3", 0.5]], "relaxed_in": "r²SCAN+rVV10", "starting_structure": "a calculated one from the Alexandria database"}, "values": {"filled_shells": {"Ba 5p": {"electrons_per_atom": 6.0, "centre_eV": -14.17, "lower_mark_eV": -14.3, "upper_mark_eV": -13.8}, "Au 5d": {"electrons_per_atom": 9.8, "centre_eV": -5.06, "lower_mark_eV": -5.9, "upper_mark_eV": -4.0}, "Sb 5s": {"electrons_per_atom": 1.8, "centre_eV": -9.67, "lower_mark_eV": -10.5, "upper_mark_eV": -4.8}, "Sb 5p": {"electrons_per_atom": 4.4, "centre_eV": -2.82, "lower_mark_eV": -5.9, "upper_mark_eV": -1.1}}, "states_at_the_fermi_level_per_eV_per_atom": 0.12, "mean_states_per_eV_per_atom_in_ranges_from_the_fermi_level": {"−1.5 to 0 eV": 0.33, "−0.3 to 0 eV": 0.052, "0 to 0.3 eV": 0.42, "0 to 1.5 eV": 0.46}, "shares_at_the_fermi_level_percent": {"Ba 5d": 51, "Sb 5p": 16, "Au 5d": 3, "Sb 5s": 1, "the rest": 29}, "states_at_the_fermi_level_per_eV_per_atom_of_its_element": {"Ba 5d": 0.19, "Au 5d": 0.01, "Sb 5s": 0.004, "Sb 5p": 0.059}}, "ground_state": {"method": "r²SCAN+rVV10", "program": "our DFT code", "energy_above_hull_meV_per_atom": 19, "magnetic_order": "none"}, "notes_on_the_results": {"notes": ["Within 1.5 eV of the Fermi level the density of states, per eV and atom and averaged over about 0.1 eV, is highest (0.82) at −1.30 eV. It stays above half of that from −2.68 to −1.02 eV, which reaches beyond those 1.5 eV. Within 1.5 eV of the Fermi level it is lowest (0.048) at −0.15 eV.", "The remaining notes are on the crystal's structure and ground state.", "The crystal lies 19 meV per atom above another structure of this formula, a measured one (COD 2200818) in space group P6_3/mmc."]}, "run_times": {"this_property": ["Our DFT code, r²SCAN+rVV10 single point with density of states, 2 runs (3 atoms, 648 k-points, 3,584-point k-mesh for the density of states): 28 to 30 s each on 4 vCPUs (AMD EPYC).", "Of these, the runs added for the analysis of the shells (methods run: r²SCAN+rVV10) used 1.9 vCPU-minutes.", "Of these, the runs added for the analysis of the Fermi level (methods run: r²SCAN+rVV10) used 2.0 vCPU-minutes.", "A calculation may also rest on runs that weren't added for it."]}}